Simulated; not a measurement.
{"step": "CCHCHCC* → CHCHCC* + C*", "face": "IrAl(110)", "about": "Part of a network of reactions for the thermal atomic layer deposition of IrAl on itself. The slab was cut from the crystal at rev-vdW-DF2's lattice (a = 3.006 Å), and is 6.5 Å thick, with its lowest 50% of atoms held and Al and Ir outermost. In rev-vdW-DF2 it had the lowest surface energy, by only 1 to 3%, of 8 endings of 5 low-index faces that aren't polar, each in its smallest cell, at chemical potentials midway between those of the film's equilibria with its two neighbouring solids. In rev-vdW-DF2's tests of this slab with Cl, CO and an adatom, a finer k-mesh than the energies' moved an energy of adsorption by up to 0.04 eV (2.2%), a wider cell (where the site was the same) by 0.02 eV (1.0%), and more held layers by 0.08 eV (4.1%), where the percentages are of those energies' mean size.", "method": "Plane-wave PAW DFT in our DFT code. rev-vdW-DF2 made the structures and vibrations, from starts that learned potentials proposed, and r²SCAN+rVV10, optB88-vdW and RPBE are single points on those structures. optB88-vdW is close kin to rev-vdW-DF2, so their agreement shows little, and RPBE has no dispersion, so it binds large fragments too weakly. A star marks what is adsorbed. Each fragment is alone in its cell on a clean face, where a film that grows is crowded and rough. Energies are electronic, with no zero-point energy unless they say so. The slab is Al32Ir32, with its lowest 32 atoms held, in a cell of 1.02 nm² by 25 Å, with a dipole correction. Its k-mesh is 2×2 shifted for structures and 3×3 for energies, which are extrapolated from a Gaussian smearing of 0.2 eV. Each energy had a search for lower electronic states. rev-vdW-DF2's also tested for a magnet, and the other methods have spin only where it found one. Wavenumbers are with the slab held still, so by the reduced mass the stretch of a bond to one of its atoms is too low, by up to about half where that atom is much the lighter. Reactants and products are each at their lowest found, and apart, from runs that aren't among those timed here. Atoms count as bonded within 1.22 times the sum of their covalent radii plus 0.1 Å, and hollows of different stacking aren't told apart.", "search": "The learned potential PET-MAD began 18 scans and 40 guesses with the bonds half made, and refined the lowest, which it also tried at 24 other places. Another learned potential climbed from 32 copies of the lowest tops. DFT tried 2 of the lowest paths, and a lower one may exist. Moves between sites and conformers are taken to be faster than the step. One calculator jumped between all these structures, which is the likely cause of any warning on its trajectory's energy.", "known_errors": ["Against 15 barriers of small molecules on Ru, Rh, Ir and NiAl, derived from measurements (three are those of functionals that match molecular beams, one of them RPBE), the mean absolute error was 0.41 eV (46% of the mean size) in rev-vdW-DF2, 0.50 (55%) in r²SCAN+rVV10, 0.35 (39%) in optB88-vdW and 0.16 (18%) in RPBE. On average rev-vdW-DF2 put the 7 from the gas 0.56 eV (77%) too low, the 5 splittings on the surface 0.29 eV (31%) too low and the 3 recombinations 0.28 eV (22%) too high. In rev-vdW-DF2, 29 differences between them of over 0.2 eV (0.87 on average) were 58% off, and 86% had the right sign. So rev-vdW-DF2 missed our pass mark (0.2 eV and 25%, with differences under 50% off and 85% right in sign). RPBE met it. Trends between faces are barely tested. No measured case had a halogen, a precursor or a large ligand, or was on Mo or a silicide.", "A random 162 steps were searched again on PET-MAD alone, about three times as hard and from another seed. In rev-vdW-DF2 its top was over 0.1 eV lower (about 14% of a typical barrier) in 24, and that much higher in 11. Only 10 of the lower ones were converged saddles that lead to the products, and those were at most 0.5 eV lower.", "As a test of the program alone, VASP made r²SCAN+rVV10 single points on the same structures for 1099 steps of smaller fragments without spin. Its barriers differed from our DFT code's by a mean 0.004 eV (0.6% of their mean size), and by at most 0.03."], "outcome": "The top is a saddle that was converged on DFT's forces, with a negative curvature along its mode. DFT relaxations from its two sides gave the structures before and after it. Those could stop at 0.05 eV/Å, so either may be a shelf and no true minimum.", "top_above_the_reactants_eV": {"rev-vdW-DF2": 1.87, "r²SCAN+rVV10": 1.82, "optB88-vdW": 1.85, "RPBE": 1.8, "range": "0.07 eV, 4% of their mean size (0.05 eV without RPBE)"}, "reaction_energy_eV": {"rev-vdW-DF2": 0.93, "r²SCAN+rVV10": 0.74, "optB88-vdW": 0.98, "RPBE": 1.12, "range": "0.38 eV, 40% of their mean size (0.24 eV without RPBE)", "signs": "agree"}, "rates": {"about": "By transition-state theory, at kT/h over the highest in free energy of the top and the two sides, with no tunnelling, diffusion or count of equivalent paths. Where two fragments meet, a constant is per site, and is to be multiplied by both coverages. The adsorbate's atoms vibrate harmonically on a rigid slab, with imaginary modes and those under 50 cm⁻¹ raised to that, which understates the entropy of what is loosely bound.", "°C": [200, 300, 400], "forward": {"rev-vdW-DF2_zero_point_change_to_the_top_eV": -0.08, "rev-vdW-DF2_prefactor_over_the_top_at_300_°C_per_s": "9.1e+12", "log10_rate_constant_per_s": {"rev-vdW-DF2": [-6.1, -2.7, -0.3], "r²SCAN+rVV10": [-5.7, -2.4, 0.0], "optB88-vdW": [-5.9, -2.6, -0.2], "RPBE": [-5.4, -2.2, 0.2], "range": [0.7, 0.5, 0.5], "range_without_RPBE": [0.4, 0.3, 0.3]}}, "backward": {"rev-vdW-DF2_zero_point_change_to_the_top_eV": -0.03, "rev-vdW-DF2_prefactor_over_the_top_at_300_°C_per_s": "5.4e+12", "log10_rate_constant_per_s": {"rev-vdW-DF2": [3.1, 4.8, 6.0], "r²SCAN+rVV10": [1.5, 3.5, 4.9], "optB88-vdW": [3.8, 5.4, 6.5], "RPBE": [5.7, 7.0, 7.9], "range": [4.2, 3.5, 3.0], "range_without_RPBE": [2.3, 1.9, 1.6]}}}, "in_rev-vdW-DF2": {"apart": {"CCHCHCC*": "C to 1 Al and 2 Ir (×2); C to 1 Ir", "C*": "C to 2 Al and 2 Ir", "CHCHCC*": "C to 1 Al and 2 Ir; C to 1 Al and 1 Ir (×2)"}, "along_the_path": {"before": {"eV_against_the_top_on_the_structures_mesh": -1.64, "parting_C5–C7_Å": 1.42, "bonded": "C to 1 Al and 2 Ir (×2); C to 1 Al and 1 Ir"}, "top": {"eV_against_the_top_on_the_structures_mesh": 0.0, "parting_C5–C7_Å": 2.19, "bonded": "C to 1 Al and 2 Ir (×2); C to 1 Al and 1 Ir; C to 1 Al"}, "after": {"eV_against_the_top_on_the_structures_mesh": -0.12, "parting_C5–C7_Å": 2.93, "bonded": "C to 1 Al and 2 Ir; C to 1 Al and 1 Ir; C to 1 Al; C to 2 Al and 2 Ir"}}, "at_the_top": {"bonds_to_the_slab_Å": {"C1–Ir(s)": [1.93, 2.4], "C1–Al(s)": [2.21], "C2–Ir(s)": [2.27], "C2–Al(s)": [2.38], "C5–Al(s)": [1.99], "C7–Ir(s)": [1.9, 1.94], "C7–Al(s)": [2.2]}, "own_bonds_Å": {"C1–C2": 1.32, "C2–C3": 1.43, "C3–H4": 1.1, "C3–C5": 1.37, "C5–H6": 1.09}, "bader_charge_e": -1.95, "bader_charges_e": {"C1": -0.53, "C2": -0.39, "C3": 0.03, "H4": 0.06, "C5": -0.53, "H6": 0.05, "C7": -0.64}, "work_function_eV": {"clean": 5.22, "with_it": 4.79}, "d_band_centre_of_the_bonded_atoms_when_clean_eV": -1.69, "largest_move_of_a_slab_atom_Å": 0.74, "wavenumbers_cm-1": "189i 187 235 278 280 320 349 400 501 539 588 689 733 894 943 1084 1238 1416 1650 3018 3085", "structure_Å": "C1 0.00 0.00 1.28; C2 0.31 1.20 1.72; C3 0.22 2.18 2.76; H4 -0.12 1.84 3.75; C5 0.50 3.48 2.46; H6 0.46 4.26 3.22; C7 -0.83 4.52 1.06; Al(s) -1.22 1.22 -0.10; Ir(s) -0.10 -1.30 -0.14; Ir(s) 1.58 1.09 -0.15; Al(s) 1.11 3.61 0.56; Ir(s) -1.99 3.66 -0.18; Ir(s) -0.25 5.93 -0.14"}}, "run_times": ["a search for a fragment's poses with the learned potential PET-MAD (71 atoms): 356 s on 16 vCPUs (AMD EPYC).", "a search for a step's saddles with the learned potential PET-MAD (71 atoms): 655 s on 16 vCPUs (Intel Xeon).", "rev-vdW-DF2 search for a saddle and its ends in our DFT code, with the learned potential PET-MAD choosing the steps (71 atoms): 2,134 s on 16 vCPUs (Intel Xeon).", "rev-vdW-DF2 relaxation of a slab in our DFT code (64 atoms): 18 s on 16 vCPUs (AMD EPYC).", "rev-vdW-DF2 single point on a slab in our DFT code, with a search for lower electronic states, 3 runs (64 to 71 atoms): 13 to 259 s each on 16 vCPUs (AMD EPYC).", "r²SCAN+rVV10 single point on a slab in our DFT code, with a search for lower electronic states, 2 runs (64 to 71 atoms): 79 to 260 s each on 16 vCPUs (AMD EPYC, Intel Xeon).", "optB88-vdW single point on a slab in our DFT code, with a search for lower electronic states, 2 runs (64 to 71 atoms): 30 to 36 s each on 16 vCPUs (AMD EPYC, Intel Xeon).", "RPBE single point on a slab in our DFT code, with a search for lower electronic states, 2 runs (64 to 71 atoms): 19 to 41 s each on 16 vCPUs (AMD EPYC, Intel Xeon).", "searches for saddles and their ends with a learned potential, and not DFT (71 atoms): 7 s on one shared H100.", "rev-vdW-DF2 force constants of an adsorbate by finite differences in our DFT code, 2 runs (71 atoms): 174 to 256 s each on 16 vCPUs (AMD EPYC)."]}